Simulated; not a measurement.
{"material": "amorphous SiO₂/largely crystalline HfO₂ with an oxide layer of 75% Po and 25% Lu", "family": "dipole layers between amorphous silica and largely crystalline hafnia", "design": {"dopant": "Lu", "codopant": "Po", "share": 75}, "added_cations_1e14_per_cm2": {"Lu": 1.81, "Po": 5.44}, "method": "Learned potentials made this structure. NEP89 quenched the two films, and PET-MAD relaxed them, and then, with every mass set to 25 u, melted the middle of the stack at 5000 K, held it at 3200 K for 4.5 ps, cooled it to 1400 K in 9 ps and then to 100 K, and relaxed it. r²SCAN at 500 eV (PAW, Γ point, dipole correction) then relaxed it for up to 12 steps, towards 0.12 eV/Å. Atoms tagged 0 stayed where the potentials put them, and those tagged 2 moved as one body. The undoped stacks' and crystalline oxides' values were calculated beforehand in the DFT code, with the same PAW files. A threshold shift is the vacuum step of a blank, which is the same stack with a layer of HfO₂, less this stack's.", "check_against_measurements": "This method missed its check: for six elements, differences between mean shifts were 0.32 V off, where 0.25 was allowed and predicting no change gives 0.44. That supports a large change's direction, and not its size. The other quantities are unchecked. No measured shift was compared for Lu. No measured shift was compared for Po.", "limits": "There is no silicon channel, gate metal or fixed charge, and the layer was put at the interface by hand. The potentials have no explicit long-range electrostatics. PET-MAD's energies favour large dipoles more than r²SCAN's do, so it probably exaggerates differences between layers. The slab's free faces can set its gap. The melt's height is fixed by an assumed volume for each oxide, which the added thickness mostly repeats.", "note": "This is one small glass. Its step scatters from glass to glass by 0.6 to 1.2 V, depending on the layer, so only the mean of many is a prediction. A state's shares are as the DFT code divides it among the atoms, and another division would give other shares.", "zero_of_the_shifts": "The blank only adds HfO₂ to HfO₂, which should shift nothing, yet its vacuum step lies 0.26 ± 0.05 V from that of the stack with no layer, for an unknown cause. So the zero of these shifts is unsure by about that much, and those from the blank were mostly more negative than the measured ones.", "threshold_shift_of_all_cells_V": {"mean": -0.796, "standard_error": 0.071, "cells": 125, "mean_from_the_stack_with_no_layer": -0.527}, "r2SCAN": {"vacuum_step_hafnia_less_silica_eV": -1.46, "slab_gap_eV": 2.754, "highest_filled_state_shares": {"O": 0.95, "Si": 0.0, "Hf": 0.05, "Po": 0.0, "Lu": 0.0}, "lowest_empty_state_shares": {"O": 0.48, "Si": 0.0, "Hf": 0.05, "Po": 0.45, "Lu": 0.01}, "threshold_shift_V": 0.184, "largest_force_left_eV_per_angstrom": 0.42, "dopants": {"Lu": {"effective_coordination_number": 5.01, "oxygen_bond_angstrom": 2.201, "share_of_its_oxygens_on_Si": 0.33, "share_of_its_oxygens_on_Hf": 0.33}, "Po": {"effective_coordination_number": 3.7, "oxygen_bond_angstrom": 2.092, "share_of_its_oxygens_on_Si": 0.35, "share_of_its_oxygens_on_Hf": 0.4}}, "Si_O_Si_bridges": 43, "oxygens_on_one_Si": 11, "O_O_bonds": 0}, "structure_from_the_learned_potentials": {"cell_angstrom": [10.5, 10.5, 30.0], "elements": "O O O O O O Si O Si Si Si O O O O O Si Si Si O O O O O O Si Si Si O O O Si O O O O Si O O O O Si O O O O Si Si O O Si Si O O Si O O O O O Si Si Si Si O O O Si O O O Si O O Hf O O Hf Hf Hf O O O Hf O O O O Hf O O O Hf O O Hf O O O O Hf O Hf O O Hf O O O O O O Hf Hf Hf O Hf Hf O O O Hf Hf O Hf O O O Hf O Hf O O O O O O O O Hf Hf O O Hf O O Po Po Po Po Po Po O O O O O Lu O O O O O Lu O O O", "tags": "01000110010010111010110110011101111010000110111101110000110000011010101022221112112112212212212122211122122221112211111112221112121121212122221111111111111111111111111", "positions_angstrom": [[2.609, 7.785, 8.461], [6.078, 5.802, 11.734], [5.663, 5.964, 8.678], [4.306, 8.141, 6.512], [8.296, 1.01, 6.349], [7.634, 0.078, 12.992], [6.568, 3.19, 14.246], [8.242, 5.737, 7.673], [5.286, 4.387, 8.612], [9.053, 4.719, 11.292], [10.488, 8.053, 6.627], [6.395, 3.799, 7.602], [1.469, 2.304, 17.498], [2.153, 3.563, 5.893], [5.327, 3.809, 10.104], [1.285, 9.78, 9.436], [2.376, 4.11, 11.829], [8.825, 5.439, 6.186], [1.286, 8.206, 9.294], [3.838, 4.085, 7.95], [4.432, 1.084, 10.204], [2.865, 5.632, 12.081], [0.274, 1.742, 6.182], [8.668, 6.11, 12.05], [5.126, 9.688, 12.882], [6.728, 1.001, 6.679], [0.624, 3.317, 6.427], [4.11, 8.787, 13.797], [7.663, 7.06, 9.938], [10.054, 10.499, 10.97], [6.477, 1.127, 8.307], [5.589, 0.321, 9.427], [9.862, 3.8, 12.334], [6.562, 10.23, 10.615], [5.976, 3.331, 12.729], [6.797, 8.0, 7.697], [0.333, 3.699, 9.56], [1.538, 8.068, 6.109], [9.853, 0.628, 8.377], [2.889, 5.972, 6.437], [6.051, 10.086, 6.256], [1.979, 7.007, 12.194], [10.133, 2.317, 10.094], [4.785, 4.361, 5.533], [2.546, 0.672, 12.226], [1.563, 4.207, 10.451], [3.045, 1.491, 10.942], [0.409, 0.678, 9.662], [9.567, 6.902, 5.889], [9.78, 4.914, 9.887], [6.549, 9.721, 12.153], [7.317, 6.819, 11.477], [9.976, 4.324, 5.857], [4.895, 9.647, 8.577], [7.15, 6.618, 8.49], [6.222, 2.207, 5.696], [0.79, 6.736, 13.303], [1.34, 7.477, 10.767], [7.487, 4.775, 5.424], [0.604, 3.731, 7.981], [3.409, 4.463, 6.416], [5.507, 8.925, 7.259], [6.265, 3.812, 5.982], [6.182, 4.193, 11.404], [3.057, 8.062, 12.79], [0.049, 7.833, 8.278], [7.703, 3.904, 10.935], [2.859, 7.511, 6.877], [7.129, 8.192, 12.265], [9.984, 9.557, 6.278], [3.27, 9.767, 14.773], [9.77, 0.587, 6.77], [8.92, 3.67, 22.562], [1.927, 8.922, 22.569], [7.17, 10.335, 23.048], [3.67, 1.276, 24.577], [0.218, 4.878, 20.939], [5.561, 8.919, 20.395], [1.8, 3.445, 20.481], [5.422, 2.422, 24.15], [10.169, 0.394, 13.652], [10.36, 2.537, 19.906], [3.675, 8.967, 24.528], [1.835, 9.003, 20.472], [1.709, 3.561, 13.234], [1.923, 6.2, 22.76], [7.173, 6.526, 24.572], [0.126, 7.668, 20.679], [7.172, 5.085, 23.046], [1.922, 3.672, 22.565], [5.276, 7.028, 19.613], [5.425, 3.668, 22.564], [3.671, 10.334, 23.051], [0.531, 8.431, 15.382], [8.922, 8.919, 22.566], [7.415, 6.374, 19.197], [0.173, 6.526, 24.574], [5.42, 0.948, 22.762], [7.172, 1.277, 24.572], [9.038, 10.336, 18.873], [0.317, 6.214, 19.277], [1.833, 4.744, 18.865], [8.921, 2.423, 24.148], [3.673, 3.717, 24.522], [7.401, 7.836, 20.536], [1.924, 7.671, 24.152], [1.922, 0.949, 22.761], [0.171, 1.277, 24.575], [3.674, 6.524, 24.573], [7.491, 2.512, 19.671], [9.092, 5.132, 18.92], [3.529, 4.654, 20.824], [0.172, 10.336, 23.05], [3.672, 5.085, 23.046], [9.065, 8.97, 20.437], [8.316, 6.766, 14.784], [8.794, 3.74, 20.427], [7.238, 0.755, 18.933], [7.295, 5.099, 20.806], [6.707, 6.403, 17.333], [3.699, 9.667, 20.855], [5.423, 7.672, 24.148], [1.922, 2.422, 24.15], [0.171, 8.968, 24.526], [10.143, 8.959, 17.217], [8.69, 9.312, 15.675], [4.733, 2.131, 17.682], [8.922, 0.946, 22.76], [3.666, 5.908, 19.274], [5.42, 8.92, 22.563], [0.652, 1.037, 18.814], [7.198, 10.264, 20.87], [5.423, 6.197, 22.758], [7.21, 1.02, 16.905], [7.169, 8.968, 24.522], [1.195, 9.519, 18.597], [7.172, 3.719, 24.524], [1.752, 4.889, 15.664], [0.169, 3.719, 24.521], [0.172, 5.087, 23.047], [8.923, 7.672, 24.151], [8.923, 6.198, 22.76], [0.226, 10.262, 20.93], [6.468, 6.46, 15.435], [0.849, 7.041, 17.417], [1.862, 1.549, 9.82], [9.512, 8.288, 14.011], [0.065, 4.255, 14.301], [5.134, 0.737, 16.266], [2.273, 6.843, 15.941], [9.122, 1.355, 12.103], [3.048, 3.303, 16.934], [3.719, 6.106, 17.226], [6.171, 4.567, 15.017], [5.006, 7.685, 14.669], [5.812, 1.844, 14.731], [8.155, 2.872, 14.363], [1.877, 0.904, 14.134], [10.419, 0.43, 16.876], [9.133, 7.707, 18.622], [3.452, 2.968, 11.552], [5.683, 9.99, 18.731], [3.29, 1.889, 15.478], [8.958, 1.069, 15.477], [2.364, 7.202, 19.76], [0.243, 2.428, 15.044], [2.269, 1.638, 19.901]]}, "structure_after_r2SCAN": {"cell_angstrom": [10.5, 10.5, 30.0], "elements": "O O O O O O Si O Si Si Si O O O O O Si Si Si O O O O O O Si Si Si O O O Si O O O O Si O O O O Si O O O O Si Si O O Si Si O O Si O O O O O Si Si Si Si O O O Si O O O Si O O Hf O O Hf Hf Hf O O O Hf O O O O Hf O O O Hf O O Hf O O O O Hf O Hf O O Hf O O O O O O Hf Hf Hf O Hf Hf O O O Hf Hf O Hf O O O Hf O Hf O O O O O O O O Hf Hf O O Hf O O Po Po Po Po Po Po O O O O O Lu O O O O O Lu O O O", "tags": "01000110010010111010110110011101111010000110111101110000110000011010101022221112112112212212212122211122122221112211111112221112121121212122221111111111111111111111111", "positions_angstrom": [[2.609, 7.785, 8.461], [6.061, 5.9, 11.652], [5.663, 5.964, 8.678], [4.306, 8.141, 6.512], [8.296, 1.01, 6.349], [7.718, 0.081, 12.964], [6.405, 3.498, 14.278], [8.242, 5.737, 7.673], [5.286, 4.387, 8.612], [9.01, 4.764, 11.333], [10.488, 8.053, 6.627], [6.395, 3.799, 7.602], [1.27, 3.241, 17.632], [2.153, 3.563, 5.893], [5.369, 3.805, 10.096], [1.265, 9.815, 9.438], [2.448, 4.315, 11.698], [8.825, 5.439, 6.186], [1.286, 8.242, 9.273], [3.838, 4.085, 7.95], [4.356, 1.084, 10.201], [3.071, 5.805, 11.779], [0.274, 1.742, 6.182], [8.637, 6.159, 12.101], [5.167, 9.975, 12.89], [6.728, 1.001, 6.679], [0.624, 3.317, 6.427], [4.108, 9.04, 13.706], [7.703, 7.078, 9.923], [10.075, 10.648, 11.064], [6.477, 1.127, 8.307], [5.542, 0.361, 9.413], [9.892, 3.854, 12.336], [6.573, 10.382, 10.607], [5.741, 3.559, 12.785], [6.797, 8.0, 7.697], [0.268, 3.773, 9.544], [1.538, 8.068, 6.109], [9.853, 0.628, 8.377], [2.889, 5.972, 6.437], [6.051, 10.086, 6.256], [2.165, 7.138, 12.09], [10.07, 2.384, 10.078], [4.785, 4.361, 5.533], [2.493, 0.866, 12.312], [1.484, 4.342, 10.42], [2.997, 1.574, 10.959], [0.386, 0.703, 9.676], [9.567, 6.902, 5.889], [9.664, 4.936, 9.887], [6.554, 9.833, 12.119], [7.316, 6.893, 11.46], [9.976, 4.324, 5.857], [4.895, 9.647, 8.577], [7.15, 6.618, 8.49], [6.222, 2.207, 5.696], [1.14, 6.838, 13.318], [1.337, 7.555, 10.751], [7.487, 4.775, 5.424], [0.604, 3.731, 7.981], [3.409, 4.463, 6.416], [5.507, 8.925, 7.259], [6.265, 3.812, 5.982], [6.116, 4.286, 11.426], [3.234, 8.257, 12.584], [0.049, 7.833, 8.278], [7.661, 3.901, 11.108], [2.859, 7.511, 6.877], [7.045, 8.284, 12.186], [9.984, 9.557, 6.278], [3.17, 9.871, 14.72], [9.77, 0.587, 6.77], [9.149, 4.446, 22.552], [2.156, 9.697, 22.559], [7.4, 11.111, 23.037], [3.9, 2.051, 24.566], [0.463, 5.63, 20.921], [5.751, 9.654, 20.417], [2.042, 4.176, 20.457], [5.651, 3.198, 24.14], [10.064, 0.842, 13.728], [10.578, 3.218, 20.078], [3.905, 9.742, 24.517], [2.062, 9.69, 20.464], [1.848, 3.998, 13.198], [2.152, 6.975, 22.749], [7.402, 7.302, 24.562], [0.339, 8.39, 20.66], [7.401, 5.86, 23.036], [2.152, 4.447, 22.555], [5.427, 7.827, 19.598], [5.654, 4.444, 22.553], [3.901, 11.11, 23.041], [0.461, 8.982, 15.28], [9.151, 9.695, 22.556], [7.609, 7.09, 19.23], [0.403, 7.301, 24.564], [5.65, 1.723, 22.752], [7.402, 2.052, 24.562], [9.243, 11.137, 18.898], [0.573, 6.93, 19.267], [2.06, 5.475, 18.841], [9.15, 3.198, 24.137], [3.903, 4.493, 24.511], [7.592, 8.599, 20.538], [2.154, 8.446, 24.142], [2.152, 1.725, 22.751], [0.401, 2.053, 24.564], [3.903, 7.3, 24.562], [7.748, 3.336, 19.59], [9.322, 5.889, 18.922], [3.754, 5.428, 20.761], [0.401, 11.112, 23.04], [3.902, 5.86, 23.036], [9.281, 9.702, 20.438], [8.045, 7.466, 14.892], [9.064, 4.512, 20.433], [7.463, 1.538, 19.026], [7.527, 5.856, 20.815], [6.718, 6.777, 17.474], [3.904, 10.417, 20.844], [5.652, 8.447, 24.138], [2.152, 3.198, 24.14], [0.401, 9.743, 24.515], [10.372, 9.6, 17.214], [8.664, 10.023, 15.794], [4.652, 2.783, 17.721], [9.151, 1.722, 22.749], [3.894, 6.601, 19.142], [5.65, 9.695, 22.553], [0.79, 1.736, 18.861], [7.4, 11.037, 20.867], [5.652, 6.972, 22.747], [7.269, 1.75, 16.992], [7.399, 9.744, 24.512], [1.375, 10.205, 18.605], [7.402, 4.495, 24.514], [1.621, 5.452, 15.685], [0.398, 4.494, 24.511], [0.401, 5.862, 23.037], [9.152, 8.447, 24.14], [9.152, 6.974, 22.75], [0.453, 10.98, 20.914], [6.311, 6.806, 15.581], [1.051, 7.749, 17.384], [1.8, 1.604, 9.854], [9.215, 8.99, 14.15], [0.225, 4.777, 14.149], [5.21, 1.245, 16.604], [2.321, 7.371, 15.796], [9.076, 1.595, 12.032], [2.925, 3.711, 16.728], [3.855, 6.689, 17.044], [6.164, 4.942, 15.005], [4.943, 7.961, 14.637], [5.492, 2.336, 14.936], [7.962, 3.084, 14.25], [1.792, 1.017, 14.26], [10.675, 1.025, 16.823], [9.299, 8.471, 18.613], [3.416, 3.082, 11.434], [5.856, 10.775, 18.747], [2.999, 1.927, 15.777], [9.069, 1.766, 15.571], [2.604, 7.922, 19.669], [0.305, 3.003, 15.046], [2.474, 2.364, 19.802]]}, "run_times": ["melt and quench of 2 cells with the learned potential PET-MAD, 64 runs (167 atoms): 2,198 to 5,566 s each on 4 vCPUs (AMD EPYC, Intel Xeon).", "r²SCAN relaxation, 126 runs (167 atoms): 464 to 2,508 s each on 16 vCPUs (AMD EPYC, Intel Xeon).", "HSE06 single point, 4 runs (167 atoms): 649 to 1,400 s each on 16 vCPUs (AMD EPYC, Intel Xeon)."]}